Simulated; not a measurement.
{"formula": "KHIBr", "space_group": "Pm", "property": "Bader charges", "method": {"name": "r²SCAN+rVV10, with Bader's analysis of the density", "program": "our DFT code", "known_error": "In our tests on over 100 crystals, our DFT code's and VASP's mean charges of an element differed by 0.01 e in the median, and by about 0.3 e at most, in perchlorates, where our DFT code's match a calculation with all the electrons."}, "notes": ["A Bader charge is not an oxidation state: in a salt it's usually smaller, and in an alloy it also counts how the atoms share the space.", "Our own script averages the atoms' charges, and gives any maximum of the density on a bond between two like atoms of a non-metal or metalloid to those atoms.", "The values leave out spin–orbit coupling.", "The remaining notes are on the crystal's structure and ground state.", "The gap of a halide in r²SCAN+rVV10 is typically 25 to 35% too narrow, by our tests.", "With spin–orbit coupling a gap in r²SCAN+rVV10 is usually too narrow, so it needn't be nearer the real one than the gap without."], "values": {"mean_charges_e": {"K": 0.85, "H": 0.22, "I": -0.68, "Br": -0.38}, "mean_basin_volumes_Å3": {"K": 22.8, "H": 5.0, "I": 56.1, "Br": 43.8}}, "structure": {"cell": {"a": 4.746, "b": 4.624, "c": 6.78, "beta": 100.58}, "sites": [["K", "1a", 0, 0, 0], ["H", "1b", 0.1522, 0.5, 0.5383], ["I", "1b", 0.4515, 0.5, 0.8335], ["Br", "1b", 0.925, 0.5, 0.3499]], "relaxed_in": "r²SCAN+rVV10", "starting_structure": "a calculated one from the Alexandria database"}, "ground_state": {"method": "r²SCAN+rVV10", "program": "our DFT code", "energy_above_hull_meV_per_atom": 65, "magnetic_order": "none"}, "notes_on_the_results": {"notes": ["The basins leave out 13% of the cell, where the density is under 0.001 electrons per bohr³."]}, "run_times": {"this_property": ["Our DFT code, r²SCAN+rVV10 single point with Bader charges (4 atoms, 280 k-points): 18 s on 4 vCPUs (Intel Xeon)."]}}